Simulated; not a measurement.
{"formula": "HfTiAuN", "space_group": "Cmcm", "property": "Mössbauer parameters", "of": {"nucleus": "197Au"}, "method": {"name": "r²SCAN", "program": "dft", "known_error": "Those of linear gold(I) were 11 to 38% too small, and those of square-planar gold(III) up to 1.9 mm/s off, most of all where the measured one is near zero."}, "notes": ["Spin–orbit coupling is left out, which can move the gradients at and beside Hf and Au. In our tests it moved some heavy elements' by next to nothing, and Bi's in Bi₂Se₃ by over half.", "The line was fitted to shifts from −1.47 to +2.45 mm/s, so one outside that range may be further off."], "structure": {"cell": {"a": 3.122, "b": 17.064, "c": 4.313}, "sites": [["Hf", "4c", 0, 0.1122, 0.25], ["Ti", "4c", 0, 0.2837, 0.25], ["Au", "4c", 0, 0.4503, 0.25], ["N", "4c", 0, 0.7024, 0.25]], "relaxed_in": "r²SCAN", "starting_structure": "a calculated one from the Open Quantum Materials Database"}, "values": {"sites": {"Au": {"isomer_shift_mm_per_s": null, "quadrupole_splitting_mm_per_s": 3.21, "Vzz_1e21_V_per_m2": 30.2, "asymmetry": 0.13, "Vzz_axis": "along a"}}}, "ground_state": {"method": "r²SCAN", "program": "dft", "energy_above_hull_meV_per_atom": 0, "magnetic_order": "none"}, "notes_on_the_results": {"notes": ["The parameters are for atoms at rest. Velocities are for the γ ray of 77.3 keV. The splitting has the sign of eQVzz, for the ground level's tabulated quadrupole moment Q of +547 mb (Stone, IAEA, INDC(NDS)-0833, 2021).", "At Au the isomer shift comes out as +5.05 mm/s.", "By Löwdin's projections in the DFT code, Au's d orbitals hold 9.53 electrons, and dxy + dx²−y² − (dxz + dyz)/2 − dz² is −0.07, with z along the axis of Vzz. These counts move charge from anions to cations, so they compare only between sites with like neighbours, and to about 0.03 electron. A positive imbalance makes Vzz more positive, but uneven p orbitals, which aren't counted, often outweigh it.", "The isomer shift is against a source in Pt, from the density at the nucleus by a straight line that is fitted to the measured shifts of 12 sites. It misses those by nearly a fifth of their range, so the shift isn't given as a value."]}, "run_times": {"this_property": ["r²SCAN single point with electric field gradients (8 atoms, 3,600 k-points): 4.0 min on 4 vCPUs (Intel Xeon).", "r²SCAN single point with electric field gradients on a coarser k-mesh as a check (8 atoms, 1,600 k-points): 2.7 min on 4 vCPUs (Intel Xeon).", "r²SCAN single point (8 atoms, 960 k-points): 52 s on 4 vCPUs (AMD EPYC).", "Together these used 30 vCPU-minutes."]}}